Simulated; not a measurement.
{"formula": "YPt3", "space_group": "P6_3/mmc", "property": "Bader charges", "method": {"name": "r²SCAN, with Bader's analysis of the density", "program": "our DFT code", "known_error": "In our tests on over 100 crystals, our DFT code's and VASP's mean charges of an element differed by 0.01 e in the median, and by about 0.3 e at most, in perchlorates, where our DFT code's match a calculation with all the electrons."}, "notes": ["A Bader charge is not an oxidation state: in a salt it's usually smaller, and in an alloy it also counts how the atoms share the space.", "Our own script averages the atoms' charges, and gives any maximum of the density on a bond between two like atoms of a non-metal or metalloid to those atoms.", "Electrons between the atoms, as in an electride, count as an atom's unless the density has a maximum there.", "The values leave out spin–orbit coupling."], "structure": {"cell": {"a": 5.802, "c": 9.487}, "sites": [["Y", "2a", 0, 0, 0], ["Y", "2c", "1/3", "2/3", 0.25], ["Pt", "6g", 0.5, 0, 0], ["Pt", "6h", 0.8241, 0.6482, 0.25]], "relaxed_in": "r²SCAN", "starting_structure": "a calculated one from the Alexandria database"}, "values": {"mean_charges_e": {"Y": 1.81, "Pt": -0.6}, "mean_basin_volumes_Å3": {"Y": 12.3, "Pt": 18.9}}, "ground_state": {"method": "r²SCAN", "program": "our DFT code", "energy_above_hull_meV_per_atom": 22, "magnetic_order": "none"}, "notes_on_the_results": {"notes": ["The remaining notes are on the crystal's structure and ground state.", "The crystal lies 22 meV per atom above another structure of this formula, a measured one (COD 1537937) in space group Pm-3m."]}, "run_times": {"this_property": ["Our DFT code, r²SCAN single point with Bader charges (16 atoms, 486 k-points): 70 s on 4 vCPUs (Intel Xeon)."]}}